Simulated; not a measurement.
{"formula": "LiPaCSe", "space_group": "R-3m", "property": "spin–orbit splittings at the band edges", "method": {"name": "r²SCAN with spin–orbit coupling", "program": "dft", "known_error": "In our tests on 11 semiconductors with no atom heavier than tellurium, r²SCAN's split-off energies were typically 5% under the measured ones (in Carrier and Wei, arXiv:cond-mat/0403409), while its gaps are usually too narrow, and its spin splittings have had only one test against measurement (Sakano et al., arXiv:1205.3005)."}, "notes": ["The bands, and so the gap, were made self-consistent with spin–orbit coupling, with no atom moved.", "The crystal has an inversion, which with time reversal keeps every level twofold, so no band's spins are split.", "Coordinates of k are in the reciprocal axes of the conventional cell.", "The remaining notes are on the crystal's structure and ground state.", "Few compounds of Pa have been made, so a missing competing phase is likelier than usual."], "values": {"r²SCAN_gap_without_the_coupling_eV": 0.58, "r²SCAN_gap_with_the_coupling_eV": 0.55, "valence_top_at": "near k = (0.33, 0.33, 0)", "conduction_bottom_at": "Γ", "valence_spin_splitting_meV": 0, "valence_spin_splitting_coefficient_α_eV_Å": 0, "conduction_spin_splitting_meV": 0, "conduction_spin_splitting_coefficient_α_eV_Å": 0}, "structure": {"cell": {"a": 3.994, "c": 31.374}, "sites": [["Li", "6c", 0, 0, 0.195], ["Pa", "6c", 0, 0, 0.3785], ["C", "6c", 0, 0, 0.3048], ["Se", "6c", 0, 0, 0.111]], "relaxed_in": "r²SCAN", "starting_structure": "a calculated one from the Alexandria database"}, "ground_state": {"method": "r²SCAN", "program": "dft", "energy_above_hull_meV_per_atom": 7, "magnetic_order": "none"}, "notes_on_the_results": {"notes": ["Without the coupling, neither edge is a threefold level that lies clear of the other bands, so no split-off energy is given.", "The remaining notes are on the crystal's structure and ground state.", "At its size, the gap in r²SCAN is typically 20 to 40% too narrow, by our tests, and can be under half the real one."]}, "run_times": {"this_property": ["r²SCAN+SOC single point with band energies (8 atoms, 98 k-points, with a search for the band edges over many further k-points): 6 s on 16 vCPUs (Intel Xeon)."]}}